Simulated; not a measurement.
{"formula": "RbHg2MnBr8", "space_group": "P-1", "property": "refractive index and optical absorption", "method": {"name": "r²SCAN+U+rVV10 by independent particles, moved to HSE06's gap, without excitons, local fields, phonons or spin–orbit coupling", "program": "dft", "known_error": "We have no test on magnets, and in our tests on 54 other crystals with direct gaps over 1.2 eV, it missed the refractive index measured below the gap by 3% on average."}, "notes": ["HSE06 can hold up moments and open a false gap in a compound that is really a metal, as many with one d electron or a mixed valence are.", "The onsets share the error of HSE06's gap. We have no test on such magnets, and in our tests on 44 magnetic insulators of 3d metals HSE06 missed the measured gap by 0.7 eV on average.", "Coordinates of k are in the reciprocal axes of the conventional cell.", "The remaining notes are on the crystal's structure and ground state.", "In our tests on five chlorides and bromides, the gap in r²SCAN with a U was up to 1.5 eV too narrow.", "r²SCAN+U+rVV10 can choose the wrong magnetic order, or give one to a crystal that really has none."], "caution": "Some of these results are doubtful; see the notes after them.", "values": {"refractive_index_at_long_wavelengths": 2.21, "electronic_permittivity": 4.87, "refractive_index_at_589_nm": 2.38, "refractive_index_at_589_nm_by_polarisation": {"at 42° from b": 2.13, "at 39° from c": 2.06, "at 50° from a": 2.88}, "birefringence_at_long_wavelengths": 0.262, "birefringence_at_589_nm": 0.824, "abbe_number": null, "onset_of_direct_absorption_at_1_per_μm_eV": 1.59, "onset_above_band_gap_eV": 0.4, "onset_of_direct_absorption_at_10_per_μm_eV": 1.89, "direct_absorption_at_589_nm_per_μm": 14, "efficiency_of_an_ideal_solar_cell_0.5_μm_thick_by_direct_absorption_percent": 22.0}, "structure": {"cell": {"a": 6.784, "b": 6.577, "c": 9.263, "alpha": 114.64, "beta": 90.29, "gamma": 101.87}, "sites": [["Rb", "1a", 0, 0, 0], ["Hg", "2i", 0.4508, 0.7101, 0.2183], ["Mn", "1b", 0, 0, 0.5], ["Br", "2i", 0.0595, 0.6479, 0.2193], ["Br", "2i", 0.2715, 0.9156, 0.6457], ["Br", "2i", 0.2463, 0.2759, 0.4463], ["Br", "2i", 0.5163, 0.2934, 0.0965]], "relaxed_in": "r²SCAN+U+rVV10 (U = 1.7 eV on Mn)", "starting_structure": "a calculated one from the Alexandria database"}, "ground_state": {"method": "r²SCAN+U+rVV10", "program": "dft", "energy_above_hull_meV_per_atom": 49, "magnetic_order": "ferromagnetic", "kind_of_order_is_decided_in_this_method": false}, "notes_on_the_results": {"notes": ["Every transition is moved up by 0.76 eV, which makes the least direct gap 1.37 eV, as in HSE06. The band gap in HSE06 is 1.19 eV, and without phonons nothing is absorbed between the two.", "The transition across r²SCAN+U+rVV10's least direct gap, at the zone-boundary point k = (0.5, −0.5, 0), is forbidden or nearly so: its Kane energy 2|p|²/m is under 0.01 eV. The first transition at that point whose mean Kane energy is 1 eV or more lies 2.92 eV higher.", "Some polarisation reaches 1 per μm at 1.56 eV, and at 1.64 eV all of them do, a spread of 0.09 eV. The first polarisation lies at 23° from c and the last at 45° from a, 79° apart.", "Up to 8 eV, the mean ε₂, smoothed by 0.1 eV, has peaks of 2.8 at 2.1 eV and 4.4 at 4.3 eV.", "Light of 589 nm lies above the direct gap, so the index there is the real part of a complex one, which we haven't tested and which can change fast with the wavelength. The mean index doesn't rise from 656 nm to 486, where it is 2.51 and 2.00, so it has no Abbe number.", "Sunlight (AM1.5G) offers 40.6 mA/cm² above the band gap of 1.19 eV, of which a film 500 nm thick on a mirror, with no reflection at its front, absorbs 27.1 by direct transitions. With only the radiative loss of a perfect absorber with that gap, a film's efficiency would be 22.0%. That is as uncertain as the absorption near the edge.", "The shift exceeds the gap that it corrects, so the strength of the absorption near the edge is uncertain. Where that absorption is strong, the index is uncertain too, even at long wavelengths. In a magnet one shift for all transitions is crude, and those within an ion's own shell, which colour many such crystals, are missing. If p, d or f levels of Hg form a band edge, spin–orbit coupling mixes them, which can brighten a weak or forbidden transition, though not one that parity forbids, and can shrink the spread between polarisations.", "The remaining notes are on the crystal's structure and ground state.", "The crystal's relaxation moved far from the starting structure.", "The magnetic order is undecided, since the lowest states are too close to rank with confidence.", "The gap depends on the order: in r²SCAN+U+rVV10 and on the same k-points, another state, with opposed spins and no net moment, has a gap that is 0.12 eV wider."]}, "run_times": {"this_property": ["HSE06 single point with band energies (12 atoms, 24 k-points, bands at 5 k-points, spin-polarised): 39 s on 16 vCPUs (Intel Xeon).", "r²SCAN+U+rVV10 single point with independent-particle optics (12 atoms, 120 k-points, 132 bands, k·p interpolation between the k-points, spin-polarised): 2.0 min on 16 vCPUs (Intel Xeon).", "r²SCAN+U+rVV10 single point with independent-particle optics (12 atoms, 120 k-points, 1 k-point for the optics, 25 empty bands, spin-polarised): 86 s on 16 vCPUs (Intel Xeon).", "Together these used 65 vCPU-minutes."]}}